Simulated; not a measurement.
{"formula": "Ta6Nb5Ir", "space_group": "Immm", "property": "Bader charges", "method": {"name": "r²SCAN, with Bader's analysis of the density", "program": "our DFT code", "known_error": "In our tests on over 100 crystals, our DFT code's and VASP's mean charges of an element differed by 0.01 e in the median, and by about 0.3 e at most, in perchlorates, where our DFT code's match a calculation with all the electrons."}, "notes": ["Sites are numbered by element in the order of the structure's list, and are given only where an element's atoms differ by 0.05 e or more.", "A Bader charge is not an oxidation state: in a salt it's usually smaller, and in an alloy it also counts how the atoms share the space.", "Our own script averages the atoms' charges, and gives any maximum of the density on a bond between two like atoms of a non-metal or metalloid to those atoms.", "Electrons between the atoms, as in an electride, count as an atom's unless the density has a maximum there.", "The values leave out spin–orbit coupling."], "structure": {"cell": {"a": 4.656, "b": 6.558, "c": 13.797}, "sites": [["Ta", "4g", 0, 0.2536, 0], ["Ta", "8l", 0, 0.2481, 0.335], ["Nb", "2b", 0, 0.5, 0.5], ["Nb", "4i", 0, 0, 0.1649], ["Nb", "4j", 0.5, 0, 0.3335], ["Ir", "2c", 0.5, 0.5, 0]], "relaxed_in": "r²SCAN", "starting_structure": "a calculated one from the Alexandria database"}, "values": {"mean_charges_e": {"Ta": 0.22, "Nb": 0.14, "Ir": -2.03}, "charges_of_unlike_sites_e": {"Ta1": 0.33, "Ta2": 0.16, "Nb1": 0.14, "Nb2": 0.17, "Nb3": 0.12}, "mean_basin_volumes_Å3": {"Ta": 17.4, "Nb": 16.7, "Ir": 23.0}}, "ground_state": {"method": "r²SCAN", "program": "our DFT code", "energy_above_hull_meV_per_atom": 10, "magnetic_order": "none"}, "run_times": {"this_property": ["Our DFT code, r²SCAN single point with Bader charges (12 atoms, 432 k-points): 24 s on 16 vCPUs (AMD EPYC)."]}}